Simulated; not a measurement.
{"formula": "CaZr(SO4)3", "space_group": "R3c", "property": "band gap", "method": {"name": "HSE06, without phonons or spin–orbit coupling, but for the values that name the coupling", "program": "dft"}, "notes": ["Coordinates of k are in the reciprocal axes of the conventional cell."], "values": {"band_gap_eV": 5.91, "gap_type": "indirect, but nearly direct", "valence_top_at": "Γ", "conduction_bottom_at": "zone-boundary point k = (0, 0.5, 1)", "least_direct_gap_eV": 5.93, "least_direct_gap_at": "Γ", "band_gap_with_spin_orbit_eV": 5.89}, "structure": {"cell": {"a": 8.993, "c": 23.618}, "sites": [["Ca", "6a", 0, 0, -0.0044], ["Zr", "6a", 0, 0, 0.2075], ["S", "18b", 0.0682, 0.3731, 0.2728], ["O", "18b", 0.0283, 0.2073, 0.5582], ["O", "18b", 0.0747, 0.2132, 0.2585], ["O", "18b", 0.0958, 0.4373, 0.6237], ["O", "18b", 0.1906, 0.4527, 0.3218]], "relaxed_in": "r²SCAN", "starting_structure": "a calculated one from the Materials Project"}, "ground_state": {"method": "r²SCAN", "program": "dft", "energy_above_hull_meV_per_atom": 2, "band_gap_eV": 4.71, "magnetic_order": "none"}, "notes_on_the_results": {"notes": ["The gap with spin–orbit coupling is HSE06's, less the 0.02 eV that the coupling takes from the gap in r²SCAN on this structure."], "on_the_method": {"known_error": "In our tests on crystals other than halides to which it gave 4 to 6 eV, HSE06 missed 14 measured band gaps by 0.4 eV on average, nearly always too narrow, and 28 edges of absorption by as much, either way."}}, "run_times": {"this_property": ["HSE06 single point with band energies (34 atoms, 16 k-points, bands at 2 k-points): 63 s on 16 vCPUs (AMD EPYC).", "r²SCAN+SOC single point with band energies (34 atoms, 16 k-points, with a search for the band edges over many further k-points): 82 s on 16 vCPUs (AMD EPYC).", "Together these used 39 vCPU-minutes.", "Of these, the runs added for a study of the band edges with spin–orbit coupling (methods run: r²SCAN+SOC) used 22 vCPU-minutes.", "A calculation may also rest on runs that weren't added for it."]}}